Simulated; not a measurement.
{"formula": "CaLaIrGe2", "space_group": "C2/m", "property": "band gap", "method": {"name": "HSE06, without phonons or spin–orbit coupling", "program": "dft", "known_error": "In our tests HSE06 closed several narrow gaps, of up to 0.3 eV, and an optical one of 0.75 eV. A zero can also be false where the real crystal has a lower symmetry."}, "values": {"band_gap_eV": 0.0, "band_gap_with_spin_orbit_eV": null}, "structure": {"cell": {"a": 11.037, "b": 4.313, "c": 11.003, "beta": 116.34}, "sites": [["Ca", "4i", 0.097, 0, 0.4002], ["La", "4i", 0.2913, 0, 0.8496], ["Ir", "4i", 0.4337, 0, 0.184], ["Ge", "4i", 0.0353, 0, 0.9077], ["Ge", "4i", 0.3879, 0, 0.3865]], "relaxed_in": "r²SCAN", "starting_structure": "a calculated one from the Open Quantum Materials Database"}, "ground_state": {"method": "r²SCAN", "program": "dft", "energy_above_hull_meV_per_atom": 37, "band_gap_eV": 0.0, "band_gap_with_spin_orbit_eV": 0.0, "magnetic_order": "none"}, "notes_on_the_results": {"notes": ["HSE06 with spin–orbit coupling wasn't run, since so plain a metal would have no gap with it either."]}, "run_times": {"this_property": ["HSE06 single point with band energies (10 atoms, 100 k-points, bands at 10 k-points): 37 s on 16 vCPUs (AMD EPYC)."]}}